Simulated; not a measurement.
{"series": "Ions by the loss of NCMe from MMe3(NCMe), in the gas", "what_changes": "the central atom, M", "about": "These values are gathered from the members' own records, and the series may have further members that aren't given here. A pair of members is compared in the methods that have both. The methods disagree on it if two put it in opposite orders, each by more than any stated margin, and it's otherwise too close to tell if one is within that margin. Signs are counted likewise. A percentage is null where the mean size is within the margin. Agreement between methods doesn't show that they're right.", "quantities": [{"quantity": "the threshold at 0 K of dissociative ionisation, in eV", "methods_and_checks": ["A threshold is the least energy that an electron has to bring for the parts at rest, with no barrier or resonance calculated, and a negative one means that the step gives out energy. Single points in PySCF, in a triple-zeta basis with diffuse functions (quadruple zeta for CCSD(T)), on ωB97X-D3(BJ) structures, with a shared spin–orbit shift and, unless the value is vertical, zero-point energy. A member may never have been made. Each ion has the lowest form that any start reached. Other isomers weren't searched for, and may lie lower. The check that follows covers only the members that are marked as within it. On 16 measured thresholds of dissociative ionisation (of halomethanes, three hydrides and three carbonyls), ωB97M-V is off by a mean of 0.25 eV (2.1%), which passes the limit of 3% that was set beforehand, as do its trends."], "members": [{"member": "e⁻ + BMe3(NCMe) → BMe3⁺ + MeCN + 2 e⁻", "ωB97M-V": 9.88, "PBE0-D3(BJ)": 9.81, "r²SCAN-D4": 9.65, "B2GP-PLYP-D3(BJ)": 9.93, "CCSD(T)": 10.11}, {"member": "e⁻ + AlMe3(NCMe) → AlMe3⁺ + MeCN + 2 e⁻", "ωB97M-V": 9.6, "PBE0-D3(BJ)": 9.49, "r²SCAN-D4": 9.43, "B2GP-PLYP-D3(BJ)": 9.58, "CCSD(T)": 9.71}, {"member": "e⁻ + GaMe3(NCMe) → GaMe3⁺ + MeCN + 2 e⁻", "ωB97M-V": 9.0, "PBE0-D3(BJ)": 8.87, "r²SCAN-D4": 8.82, "B2GP-PLYP-D3(BJ)": 9.0, "CCSD(T)": 9.13}, {"member": "e⁻ + InMe3(NCMe) → InMe3⁺ + MeCN + 2 e⁻", "ωB97M-V": 8.52, "PBE0-D3(BJ)": 8.33, "r²SCAN-D4": 8.25, "B2GP-PLYP-D3(BJ)": 8.43, "CCSD(T)": 8.57}], "agreement": {"margin": 0.05, "all methods": {"on_each_member's_sign": {"agree": 4, "disagree": 0}, "on_each_pair's_order": {"agree": 6, "disagree": 0}}, "PBE0-D3(BJ) against ωB97M-V": {"on_each_member's_sign": {"agree": 4, "disagree": 0}, "on_each_pair's_order": {"agree": 6, "disagree": 0}, "mean_difference": -0.125, "mean_absolute_difference_as_percent_of_the_mean_size": 1.4, "mean_absolute_difference_in_changes_between_members_as_percent_of_their_mean_size": 8.1}, "r²SCAN-D4 against ωB97M-V": {"on_each_member's_sign": {"agree": 4, "disagree": 0}, "on_each_pair's_order": {"agree": 6, "disagree": 0}, "mean_difference": -0.212, "mean_absolute_difference_as_percent_of_the_mean_size": 2.3, "mean_absolute_difference_in_changes_between_members_as_percent_of_their_mean_size": 7.5}, "B2GP-PLYP-D3(BJ) against ωB97M-V": {"on_each_member's_sign": {"agree": 4, "disagree": 0}, "on_each_pair's_order": {"agree": 6, "disagree": 0}, "mean_difference": -0.015, "mean_absolute_difference_as_percent_of_the_mean_size": 0.4, "mean_absolute_difference_in_changes_between_members_as_percent_of_their_mean_size": 9.4}, "CCSD(T) against ωB97M-V": {"on_each_member's_sign": {"agree": 4, "disagree": 0}, "on_each_pair's_order": {"agree": 6, "disagree": 0}, "mean_difference": 0.13, "mean_absolute_difference_as_percent_of_the_mean_size": 1.4, "mean_absolute_difference_in_changes_between_members_as_percent_of_their_mean_size": 12.0}}}, {"quantity": "the threshold at 0 K of dissociative attachment, with the electron on what remains, in eV", "methods_and_checks": ["A threshold is the least energy that an electron has to bring for the parts at rest, with no barrier or resonance calculated, and a negative one means that the step gives out energy. Single points in PySCF, in a triple-zeta basis with diffuse functions (quadruple zeta for CCSD(T)), on ωB97X-D3(BJ) structures, with a shared spin–orbit shift and, unless the value is vertical, zero-point energy. A member may never have been made. Each ion has the lowest form that any start reached. Other isomers weren't searched for, and may lie lower. Thresholds of attachment aren't checked against measurements."], "members": [{"member": "e⁻ + AlMe3(NCMe) → AlMe3⁻ + MeCN", "ωB97M-V": 0.9, "PBE0-D3(BJ)": 0.74, "r²SCAN-D4": 0.72, "B2GP-PLYP-D3(BJ)": 0.86, "CCSD(T)": 0.76}, {"member": "e⁻ + GaMe3(NCMe) → GaMe3⁻ + MeCN", "ωB97M-V": 0.63, "PBE0-D3(BJ)": 0.56, "r²SCAN-D4": 0.51, "B2GP-PLYP-D3(BJ)": 0.66, "CCSD(T)": 0.58}, {"member": "e⁻ + InMe3(NCMe) → InMe3⁻ + MeCN", "ωB97M-V": 0.25, "PBE0-D3(BJ)": 0.19, "r²SCAN-D4": 0.13, "B2GP-PLYP-D3(BJ)": 0.28, "CCSD(T)": 0.2}], "agreement": {"margin": 0.05, "all methods": {"on_each_member's_sign": {"agree": 3, "disagree": 0}, "on_each_pair's_order": {"agree": 3, "disagree": 0}}, "PBE0-D3(BJ) against ωB97M-V": {"on_each_member's_sign": {"agree": 3, "disagree": 0}, "on_each_pair's_order": {"agree": 3, "disagree": 0}, "mean_difference": -0.0967, "mean_absolute_difference_as_percent_of_the_mean_size": 16.3, "mean_absolute_difference_in_changes_between_members_as_percent_of_their_mean_size": 15.4}, "r²SCAN-D4 against ωB97M-V": {"on_each_member's_sign": {"agree": 3, "disagree": 0}, "on_each_pair's_order": {"agree": 3, "disagree": 0}, "mean_difference": -0.14, "mean_absolute_difference_as_percent_of_the_mean_size": 23.6, "mean_absolute_difference_in_changes_between_members_as_percent_of_their_mean_size": 9.2}, "B2GP-PLYP-D3(BJ) against ωB97M-V": {"on_each_member's_sign": {"agree": 3, "disagree": 0}, "on_each_pair's_order": {"agree": 3, "disagree": 0}, "mean_difference": 0.00667, "mean_absolute_difference_as_percent_of_the_mean_size": 5.6, "mean_absolute_difference_in_changes_between_members_as_percent_of_their_mean_size": 10.8}, "CCSD(T) against ωB97M-V": {"on_each_member's_sign": {"agree": 3, "disagree": 0}, "on_each_pair's_order": {"agree": 3, "disagree": 0}, "mean_difference": -0.08, "mean_absolute_difference_as_percent_of_the_mean_size": 13.5, "mean_absolute_difference_in_changes_between_members_as_percent_of_their_mean_size": 13.8}}}]}